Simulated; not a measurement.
{"series": "Exchange of hydroxide, oxide or water for HF, to give W(VI) with n × fluoride, at a net charge of −1", "what_changes": "the number of ligands, n", "about": "These values are gathered from the members' own records, and the series may have further members that aren't given here. A pair of members is compared in the methods that have both. The methods disagree on it if two put it in opposite orders, each by more than any stated margin, and it's otherwise too close to tell if one is within that margin. Signs are counted likewise. A percentage is null where the mean size is within the margin. Agreement between methods doesn't show that they're right.", "quantities": [{"quantity": "log₁₀ K of exchange, with 12 outer waters", "methods_and_checks": ["Single points in def2-TZVPD and SMD water, with any CCSD(T) in a local approximation (DLPNO) and near its basis limit, on B3LYP-D4's structures and vibrations of the lowest forms that a learned potential proposed, at 25 °C. Any CCSD(T) has ωB97M-V's outer waters. All methods share their arrangements, which scatter by about 6 kJ/mol a solute, so small differences between members may be chance. We found too few measured constants of this sort to check it. As a rough guide, this is the check of our binding constants. Against 553 binding constants that were measured, or follow from measured constants, ωB97M-V's values with 12 outer waters were 2.5 powers of ten off on average (50% of their mean size), with a mean error of +1.8.", "The local approximation can err more for a metal's oxo ions than for other species. On seven such reactions it was within 0.04 eV of canonical CCSD(T) for four, and off by 1.0, 2.2 and 2.3 powers of ten for the rest, the last being for HMnO₄'s pKa with no outer waters, which it puts at −2.0 against the canonical −4.3 (about 50% off)."], "members": [{"member": "n = 1", "note": "[WO₃(OH)]⁻ + HF + H₂O ⇌ [WO₂F(OH)₂(H₂O)]⁻.", "ωB97M-V": 6.8, "PBE0-D3(BJ)": 2.2, "r²SCAN-D4": 5.8, "CCSD(T)": 4.1}, {"member": "n = 2", "note": "[WO₂F(OH)₂(H₂O)]⁻ + HF ⇌ [WO₂F₂(OH)(H₂O)]⁻ + H₂O.", "ωB97M-V": 3.8, "PBE0-D3(BJ)": 2.1, "r²SCAN-D4": 1.0, "CCSD(T)": 3.2}, {"member": "n = 3", "note": "[WO₂F₂(OH)(H₂O)]⁻ + HF ⇌ [WO₂F₃(H₂O)]⁻ + H₂O.", "ωB97M-V": 2.0, "PBE0-D3(BJ)": 1.4, "r²SCAN-D4": 1.0, "CCSD(T)": 1.6}, {"member": "n = 4", "note": "[WO₂F₃(H₂O)]⁻ + HF ⇌ [WOF₄(OH)]⁻ + H₂O.", "ωB97M-V": -2.1, "PBE0-D3(BJ)": -2.2, "r²SCAN-D4": -3.1}, {"member": "n = 5", "note": "[WOF₄(OH)]⁻ + HF ⇌ [WOF₅]⁻ + H₂O.", "ωB97M-V": 0.6, "PBE0-D3(BJ)": -0.6, "CCSD(T)": 0.1}]}, {"quantity": "log₁₀ K of exchange, with no outer waters", "methods_and_checks": ["Single points in def2-TZVPD and SMD water, with any CCSD(T) in a local approximation (DLPNO) and near its basis limit, on B3LYP-D4's structures and vibrations of the lowest forms that a learned potential proposed, at 25 °C. Each species' form was chosen by ωB97M-V, allowing for outer waters, and so needn't be its lowest without them, or in another method. We found too few measured constants of this sort to check it. As a rough guide, this is the check of our binding constants. Against 553 binding constants that were measured, or follow from measured constants, ωB97M-V's values with no outer waters were 9.3 powers of ten off on average (185% of their mean size), with a mean error of +9.3.", "The local approximation can err more for a metal's oxo ions than for other species. On seven such reactions it was within 0.04 eV of canonical CCSD(T) for four, and off by 1.0, 2.2 and 2.3 powers of ten for the rest, the last being for HMnO₄'s pKa with no outer waters, which it puts at −2.0 against the canonical −4.3 (about 50% off)."], "members": [{"member": "n = 1", "note": "[WO₃(OH)]⁻ + HF + H₂O ⇌ [WO₂F(OH)₂(H₂O)]⁻.", "ωB97M-V": 5.6, "PBE0-D3(BJ)": 3.5, "r²SCAN-D4": 6.5, "LC-ωPBE-D3(BJ)": 5.2, "CCSD(T)": 3.0}, {"member": "n = 2", "note": "[WO₂F(OH)₂(H₂O)]⁻ + HF ⇌ [WO₂F₂(OH)(H₂O)]⁻ + H₂O.", "ωB97M-V": 8.3, "PBE0-D3(BJ)": 7.9, "r²SCAN-D4": 8.6, "LC-ωPBE-D3(BJ)": 8.6, "CCSD(T)": 7.7}, {"member": "n = 3", "note": "[WO₂F₂(OH)(H₂O)]⁻ + HF ⇌ [WO₂F₃(H₂O)]⁻ + H₂O.", "ωB97M-V": 6.6, "PBE0-D3(BJ)": 6.3, "r²SCAN-D4": 7.0, "LC-ωPBE-D3(BJ)": 6.9, "CCSD(T)": 6.2}, {"member": "n = 4", "note": "[WO₂F₃(H₂O)]⁻ + HF ⇌ [WOF₄(OH)]⁻ + H₂O.", "ωB97M-V": 3.0, "PBE0-D3(BJ)": 2.9, "r²SCAN-D4": 4.1, "LC-ωPBE-D3(BJ)": 3.7}, {"member": "n = 5", "note": "[WOF₄(OH)]⁻ + HF ⇌ [WOF₅]⁻ + H₂O.", "ωB97M-V": 3.3, "PBE0-D3(BJ)": 3.0, "r²SCAN-D4": 3.8, "LC-ωPBE-D3(BJ)": 3.7, "CCSD(T)": 2.9}, {"member": "n = 6", "note": "[WOF₅]⁻ + HF ⇌ [WF₆(OH)]⁻.", "ωB97M-V": -11.9, "PBE0-D3(BJ)": -12.3, "r²SCAN-D4": -8.7, "LC-ωPBE-D3(BJ)": -13.0}, {"member": "n = 7", "note": "[WF₆(OH)]⁻ + HF ⇌ [WF₇]⁻ + H₂O.", "ωB97M-V": 2.1, "PBE0-D3(BJ)": 1.9, "r²SCAN-D4": 2.9, "LC-ωPBE-D3(BJ)": 2.7, "CCSD(T)": 1.5}]}, {"quantity": "the product's shortest bond from the centre to that ligand, in Å", "methods_and_checks": ["B3LYP-D4 in C-PCM water, with no outer waters. Each species' form was chosen by ωB97M-V, allowing for outer waters, and so needn't be its lowest without them, or in another method."], "members": [{"member": "n = 1", "note": "In [WO₂F(OH)₂(H₂O)]⁻.", "B3LYP-D4": 2.038}, {"member": "n = 2", "note": "In [WO₂F₂(OH)(H₂O)]⁻.", "B3LYP-D4": 1.952}, {"member": "n = 3", "note": "In [WO₂F₃(H₂O)]⁻.", "B3LYP-D4": 1.932}, {"member": "n = 4", "note": "In [WOF₄(OH)]⁻.", "B3LYP-D4": 1.914}, {"member": "n = 5", "note": "In [WOF₅]⁻.", "B3LYP-D4": 1.898}, {"member": "n = 6", "note": "In [WF₆(OH)]⁻.", "B3LYP-D4": 1.914}, {"member": "n = 7", "note": "In [WF₇]⁻.", "B3LYP-D4": 1.898}]}]}